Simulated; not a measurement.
{"formula": "CaAgF5", "space_group": "P-1", "property": "band gap and magnetic moments under pressure", "method": {"name": "r²SCAN, from cells of slightly less and more volume with the shape and atoms relaxed, at 0 K", "program": "dft", "known_error": "In our tests of r²SCAN on nine mostly stiff crystals without moments, the gap's dE/d ln V was on average 1.0 eV from the measured one and its dE/dP 7 meV per GPa, though a soft crystal's error per GPa can be many times that, and those tests say nothing of a magnet's slopes."}, "notes": ["The remaining notes are on the crystal's structure and ground state.", "r²SCAN can choose the wrong magnetic order, or give one to a crystal that really has none."], "caution": "Some of these results are doubtful; see the notes after them.", "values": {"gap_slope_with_pressure_meV_per_GPa": null, "gap_slope_with_log_volume_eV": null, "least_direct_gap_slope_with_log_volume_eV": null, "log_moment_slope_with_log_volume": null, "hydrostatic_bulk_modulus_GPa": null}, "structure": {"cell": {"a": 5.639, "b": 5.812, "c": 7.967, "alpha": 107.95, "beta": 95.84, "gamma": 110.07}, "sites": [["Ag", "1a", 0, 0, 0], ["Ag", "1g", 0, 0.5, 0.5], ["Ca", "2i", 0.4634, 0.228, 0.7636], ["F", "2i", 0.1171, 0.8868, 0.7627], ["F", "2i", 0.2172, 0.3749, 0.6156], ["F", "2i", 0.2545, 0.8933, 0.1275], ["F", "2i", 0.3062, 0.3511, 0.038], ["F", "2i", 0.3083, 0.761, 0.4704]], "relaxed_in": "r²SCAN", "starting_structure": "a calculated one from the Materials Project"}, "ground_state": {"method": "r²SCAN", "program": "dft", "energy_above_hull_meV_per_atom": 77, "band_gap_eV": 0.56, "magnetic_order": "antiferromagnetic", "kind_of_order_is_decided_in_this_method": false}, "notes_on_the_results": {"notes": ["Under pressure the cell has a strain that costs next to nothing, so no slope is given.", "Its elastic constants didn't settle whether the structure is mechanically stable, and these results are for it with its symmetry kept.", "The remaining notes are on the crystal's structure and ground state.", "Started from a learned potential's guess instead, DFT relaxes the crystal into another form, with space group P-1 and 13.68 Å³ per atom, which is 22 meV per atom lower, and which the energy above the hull doesn't count.", "Another structure of this formula, one from the Materials Project in space group P-1 too but 13% smaller in volume, lies 13 meV per atom below the crystal.", "Without a U, the gap in r²SCAN of a compound with moments on an open d shell can be several times too narrow."]}, "run_times": {"this_property": ["r²SCAN relaxation in a fixed cell, 7 runs (28 atoms, 96 k-points, spin-polarised): from 1.8 min (10 steps) to 3.2 min (15 steps) on 16 vCPUs (AMD EPYC), summing to 17 min."]}}